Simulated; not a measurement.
{"formula": "Mn2PaSe6", "space_group": "C2/m", "property": "orbital make-up of the electronic states", "method": {"name": "r²SCAN+rVV10, with Löwdin's projections of the states", "program": "our DFT code", "known_error": "In our tests on 61 crystals, our DFT code and VASP agreed within 0.05 eV on a centre and 1 point on a share nine times in ten, but another choice of orbitals often changes a share by 10 to 60% of itself, and typically moves a centre by 0.1 eV, or by 0.3 for an early metal's d and 0.7 for a metal's p."}, "notes": ["Our DFT code projects the states on free atoms' orbitals, made orthogonal by Löwdin's method, and our own script averages over energy, so counts and shares are approximate.", "A shell's centre is the mean energy of the middle 80% of its filled states, over all its element's atoms, and its marks are the means around their 10% and 90% points. Its count includes its share of the bonds, so a formally empty shell has one too.", "Energies are from the Fermi level, and states are counted down to −12 eV, or −17 for Pa 6d and Se 4p. A shell may have gaps between its marks, so its centre is a mean and needn't be a level. Weight in a distant band can pull a mark far out, and the centre too.", "In reality the 5f states of Pa are much changed by spin–orbit coupling and by correlation, which are left out, so their figures are only a rough guide.", "Densities of states are of both spins, and are converged to about 5%, except beside narrow peaks and in dips. Those at the Fermi level are averaged over about 0.1 eV, so beside a steep edge they take in its tail.", "The rest of the states lies in shells that aren't named, such as most elements' outer s, or in no orbital, as between the atoms. Most metals' empty p shells aren't projected on, so their neighbours' counts and shares take in part of that weight.", "The d shell of Pa is wide enough to take in part of the neighbours' states, so its weight in the filled states and at the Fermi level can be too high.", "These states are calculated without spin–orbit coupling, which would split Se 4p.", "The remaining notes are on the crystal's structure and ground state.", "Few compounds of Pa have been made, so a missing competing phase is likelier than usual.", "Without a U, r²SCAN+rVV10 can turn an insulating sulfide or selenide with moments into a metal, as r²SCAN did GaV₄S₈ in our tests, though most such metals had no gap in HSE06 either.", "r²SCAN+rVV10 can give a metal moments that are too large, or that the real one lacks, and can choose the wrong order."], "values": {"filled_shells": {"Mn 3d": {"electrons_per_atom": 5.3, "centre_eV": -3.73, "lower_mark_eV": -4.9, "upper_mark_eV": -2.2}, "Pa 6d": {"electrons_per_atom": 2.8, "centre_eV": null, "lower_mark_eV": null, "upper_mark_eV": -2.1}, "Pa 5f": {"electrons_per_atom": 1.7, "centre_eV": -1.89, "lower_mark_eV": -3.6, "upper_mark_eV": -0.8}, "Se 4p": {"electrons_per_atom": 4.4, "centre_eV": -3.06, "lower_mark_eV": -5.0, "upper_mark_eV": -1.4}}, "states_at_the_fermi_level_per_eV_per_atom": 0.47, "mean_states_per_eV_per_atom_in_ranges_from_the_fermi_level": {"−1.5 to 0 eV": 0.33, "−0.3 to 0 eV": 0.35, "0 to 0.3 eV": 0.54, "0 to 1.5 eV": 1.26}, "shares_at_the_fermi_level_percent": {"Se 4p": 57, "Mn 3d": 21, "Pa 5f": 14, "Pa 6d": 4, "the rest": 3}, "states_at_the_fermi_level_per_eV_per_atom_of_its_element": {"Mn 3d": 0.44, "Pa 6d": 0.17, "Pa 5f": 0.6, "Se 4p": 0.4}}, "structure": {"cell": {"a": 13.682, "b": 3.828, "c": 8.718, "beta": 105.88}, "sites": [["Mn", "4i", 0.3297, 0, 0.6619], ["Pa", "2a", 0, 0, 0], ["Se", "4i", 0.147, 0, 0.519], ["Se", "4i", 0.2031, 0, 0.1545], ["Se", "4i", 0.476, 0, 0.2184]], "relaxed_in": "r²SCAN+rVV10", "starting_structure": "a calculated one from the Alexandria database"}, "ground_state": {"method": "r²SCAN+rVV10", "program": "our DFT code", "energy_above_hull_meV_per_atom": 85, "magnetic_order": "ferromagnetic"}, "notes_on_the_results": {"notes": ["Part of Pa 6d lies far down, among the s bands, which pull its lower mark down to −13.3 eV, and can pull its centre too, which comes out at −4.97 eV, so neither is given as a value.", "Within 1.5 eV of the Fermi level the density of states, per eV and atom and averaged over about 0.1 eV, is highest (1.89) at +0.90 eV. Within 1.5 eV of the Fermi level it is lowest (0.015) at −0.45 eV."]}, "run_times": {"this_property": ["Our DFT code, r²SCAN+rVV10 single point with density of states (9 atoms, 500 k-points, 2,592-point k-mesh for the density of states, spin-polarised): 3.8 min on 16 vCPUs (Intel Xeon)."]}}